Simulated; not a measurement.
{"formula": "Sr3Cu2O7", "space_group": "I4/mmm", "property": "electric field gradients and quadrupole couplings", "method": {"name": "r²SCAN", "program": "dft", "known_error": "In our tests on 74 crystals, none a known magnet or with a U, 83 quadrupole couplings lay typically 10% from the measured ones, but small ones can be far off, and in four salts with nearly degenerate d orbitals Fe's Mössbauer splittings were mostly 1.6 to 3 times too large."}, "notes": ["The gradients are for atoms at rest. Vzz is the tensor's principal value of largest size. A coupling is the size of eQVzz/h, for the isotope's tabulated quadrupole moment Q (Stone, IAEA, INDC(NDS)-0833, 2021). A site's number counts its element's sites in the structure's order.", "The remaining notes are on the crystal's structure and ground state.", "Without a U, r²SCAN can turn an insulating oxide or halide with moments into a metal.", "r²SCAN can give a metal moments that are too large, or that the real one lacks, and can choose the wrong order."], "caution": "Some of these results are doubtful; see the notes after them.", "values": {"sites": {"Sr1": {"Vzz_1e21_V_per_m2": 0.54, "asymmetry": 0.0, "isotope": "87Sr", "quadrupole_coupling_size_MHz": 4.01, "highest_NQR_line_MHz": 0.668}, "Sr2": {"Vzz_1e21_V_per_m2": -1.2, "asymmetry": 0.0, "isotope": "87Sr", "quadrupole_coupling_size_MHz": 8.82, "highest_NQR_line_MHz": 1.47}, "Cu": {"Vzz_1e21_V_per_m2": 2.81, "asymmetry": 0.0, "Vzz_axis": "along c (towards a neighbouring O)", "isotope": "63Cu", "quadrupole_coupling_size_MHz": 14.9, "highest_NQR_line_MHz": 7.47}, "O1": {"Vzz_1e21_V_per_m2": 17.9, "asymmetry": 0.0, "isotope": "17O", "quadrupole_coupling_size_MHz": 11.1, "highest_NQR_line_MHz": 3.32}, "O2": {"Vzz_1e21_V_per_m2": 15.0, "asymmetry": 0.0, "isotope": "17O", "quadrupole_coupling_size_MHz": 9.3, "highest_NQR_line_MHz": 2.79}, "O3": {"Vzz_1e21_V_per_m2": 20.6, "asymmetry": 0.02, "isotope": "17O", "quadrupole_coupling_size_MHz": 12.8, "highest_NQR_line_MHz": 3.83}}}, "structure": {"cell": {"a": 3.853, "c": 19.786}, "sites": [["Sr", "2a", 0, 0, 0], ["Sr", "4e", 0, 0, 0.1809], ["Cu", "4e", 0, 0, 0.4027], ["O", "2b", 0, 0, 0.5], ["O", "4e", 0, 0, 0.3071], ["O", "8g", 0, 0.5, 0.0949]], "relaxed_in": "r²SCAN", "starting_structure": "a calculated one from the Alexandria database"}, "ground_state": {"method": "r²SCAN", "program": "dft", "energy_above_hull_meV_per_atom": 75, "magnetic_order": "ferromagnetic", "kind_of_order_is_decided_in_this_method": false}, "notes_on_the_results": {"notes": ["The run for the nuclei lost most of the crystal's weak moments, so its values aren't those of the magnetic state.", "At Cu, a coarser mesh of k-points changes the gradient by 15%.", "By Löwdin's projections, Cu's d orbitals hold 9.04 electrons, and dxy + dx²−y² − (dxz + dyz)/2 − dz² is +0.11, with z along the axis of Vzz. These counts move charge from anions to cations, so they compare only between sites with like neighbours, and to about 0.03 electron. A positive imbalance makes Vzz more positive, but uneven p orbitals, which aren't counted, often outweigh it.", "At Sr1, Sr2, O1, O2 and O3, a coarser mesh of k-points may change the gradient by up to a quarter, or by 0.04 × 10²¹ V/m² where it is small.", "The remaining notes are on the crystal's structure and ground state.", "The magnetic order is undecided, since the lowest states are too close to rank with confidence."]}, "run_times": {"this_property": ["r²SCAN single point with electric field gradients, 2 runs (12 atoms, spin-polarised): 25 s (675 k-points) and 67 s (1,600 k-points) on 16 vCPUs (AMD EPYC).", "r²SCAN single point (12 atoms, 675 k-points, spin-polarised): 31 s on 16 vCPUs (AMD EPYC).", "Together these used 33 vCPU-minutes."]}}